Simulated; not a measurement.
{"formula": "Sr2Pt4SnSb3", "space_group": "P-4m2", "property": "Mössbauer parameters", "of": {"nucleus": "121Sb"}, "method": {"name": "r²SCAN", "program": "dft", "known_error": "In our tests its isomer shifts missed 16 measured ones by 0.5 mm/s on average, and its quadrupole couplings missed 83 measured ones of various elements, three of them Sb's, by 10% in the median."}, "notes": ["The parameters are for atoms at rest. Velocities are for the γ ray of 37.13 keV. The coupling is eQVzz, for the ground level's tabulated quadrupole moment Q of −543 mb (Stone, IAEA, INDC(NDS)-0833, 2021). A site's number counts its element's sites in the structure's order.", "The isomer shift is against InSb, from the density at the nucleus by a straight line that is fitted to the measured shifts of 16 sites. In our tests that line put InSb itself at +0.47 mm/s, and not at zero. How well it ranks similar crystals hasn't been tested.", "Spin–orbit coupling is left out, which can move the gradients at and beside Pt, Sn and Sb. In our tests it moved some heavy elements' by next to nothing, and Bi's in Bi₂Se₃ by over half."], "caution": "Some of these results are doubtful; see the notes after them.", "structure": {"cell": {"a": 4.673, "c": 10.641}, "sites": [["Sr", "2g", 0, 0.5, 0.2413], ["Pt", "1a", 0, 0, 0], ["Pt", "1b", 0.5, 0.5, 0], ["Pt", "2g", 0, 0.5, 0.6261], ["Sn", "1c", 0.5, 0.5, 0.5], ["Sb", "1d", 0, 0, 0.5], ["Sb", "2g", 0, 0.5, 0.8741]], "relaxed_in": "r²SCAN", "starting_structure": "a calculated one from the Alexandria database"}, "values": {"sites": {"Sb1": {"isomer_shift_mm_per_s": 0.45, "quadrupole_coupling_mm_per_s": 5.71, "Vzz_1e21_V_per_m2": -13.0, "asymmetry": 0, "Vzz_axis": "along c"}, "Sb2": {"isomer_shift_mm_per_s": 1.56, "quadrupole_coupling_mm_per_s": 0.71, "Vzz_1e21_V_per_m2": -1.63, "asymmetry": 0.39, "Vzz_axis": "at right angles to c"}}, "mean_isomer_shift_mm_per_s": 1.19}, "ground_state": {"method": "r²SCAN", "program": "dft", "energy_above_hull_meV_per_atom": 17, "magnetic_order": "none"}, "notes_on_the_results": {"notes": ["At Sb2, a coarser mesh of k-points changes the quadrupole coupling by 0.09 mm/s.", "By Löwdin's projections, Sb1's valence shell holds 1.58 s and 3.33 p electrons, of which the p orbital along the axis of Vzz holds 1.23 electrons, and the two across it 1.05 each on average; Sb2's valence shell holds 1.53 s and 3.45 p electrons, of which the p orbital along the axis of Vzz holds 1.17 electrons, and the two across it 1.14 each on average. These counts move charge from anions to cations, so they compare only between sites with like neighbours, and to about 0.03 electron. In our tests an imbalance of under 0.2 electron followed the gradient poorly. In a few test crystals an s electron was worth about −19 mm/s of shift, and a p electron +1."]}, "run_times": {"this_property": ["r²SCAN single point with electric field gradients (10 atoms, 1,690 k-points): 33 s on 16 vCPUs (AMD EPYC).", "r²SCAN single point with electric field gradients (10 atoms, 784 k-points): 55 s on 4 vCPUs (AMD EPYC).", "r²SCAN single point (10 atoms, 384 k-points): 40 s on 4 vCPUs (AMD EPYC).", "Together these used 15 vCPU-minutes."]}}